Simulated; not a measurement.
{"formula": "NbPdGa", "space_group": "P6_3/mmc", "property": "Bader charges", "method": {"name": "r²SCAN, with Bader's analysis of the density", "program": "our DFT code", "known_error": "In our tests on over 100 crystals, our DFT code's and VASP's mean charges of an element differed by 0.01 e in the median, and by about 0.3 e at most, in perchlorates, where our DFT code's match a calculation with all the electrons."}, "notes": ["A Bader charge is not an oxidation state: in a salt it's usually smaller, and in an alloy it also counts how the atoms share the space.", "Our own script averages the atoms' charges, and gives any maximum of the density on a bond between two like atoms of a non-metal or metalloid to those atoms.", "Electrons between the atoms, as in an electride, count as an atom's unless the density has a maximum there."], "structure": {"cell": {"a": 4.44, "c": 5.502}, "sites": [["Nb", "2a", 0, 0, 0], ["Pd", "2c", "1/3", "2/3", 0.25], ["Ga", "2d", "1/3", "2/3", 0.75]], "relaxed_in": "r²SCAN", "starting_structure": "a calculated one from the Alexandria database"}, "values": {"mean_charges_e": {"Nb": 1.0, "Pd": -0.97, "Ga": -0.03}, "mean_basin_volumes_Å3": {"Nb": 14.5, "Pd": 18.3, "Ga": 14.2}}, "ground_state": {"method": "r²SCAN", "program": "our DFT code", "energy_above_hull_meV_per_atom": 72, "magnetic_order": "none"}, "run_times": {"this_property": ["Our DFT code, r²SCAN single point with Bader charges (6 atoms, 1,089 k-points): 12 s on 4 vCPUs (AMD EPYC)."]}}